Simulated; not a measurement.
{"formula": "Ni2TiGa", "space_group": "Fm-3m", "property": "relaxed structure and ground state", "method": {"name": "r²SCAN-L", "program": "VASP 6.6.1", "in_general": "The crystal is relaxed with density functional theory in VASP, a plane-wave PAW code, using r²SCAN-L, a meta-GGA functional that takes the density's Laplacian in place of the orbitals' kinetic energy, with spin. DFT starts from a learned potential's guess (PET-MAD or PET-OMat) where that lies near the starting structure, and from the starting structure too where the guess goes far. A few collinear magnetic orders are tried wherever a moment survives, and the relaxation keeps the starting symmetry unless such an order lowers it. All this is at 0 K, for perfectly ordered crystals, without zero-point energy, spin–orbit coupling, a Hubbard U or long-range dispersion forces. VASP gives the energies, forces and stresses, and our own optimiser moves the atoms and the cell, with the stress corrected for the finite cutoff. With moments it converges badly in VASP at these settings. In our tests on 16 small magnets a tenth of its runs failed, and only four crystals had a result after four or more hours on 16 CPUs. Four elements that it doesn't take here converged in it to energies that seem too low by over 0.1 eV per atom, and a compound could do the same.", "caveats": ["In our tests this functional took one or more elements, which it isn't run on, to energies that seem too low by over 0.1 eV per atom. A compound could do the same."]}, "structure": {"cell": {"a": 5.864}, "sites": [["Ni", "8c", 0.25, 0.25, 0.25], ["Ti", "4a", 0, 0, 0], ["Ga", "4b", 0.5, 0.5, 0.5]], "relaxed_in": "r²SCAN-L", "starting_structure": "a measured one from the Crystallography Open Database", "before_relaxation": {"space_group": "Fm-3m", "cell": {"a": 5.88}, "sites": [["Ni", "8c", 0.25, 0.25, 0.25], ["Ti", "4a", 0, 0, 0], ["Ga", "4b", 0.5, 0.5, 0.5]]}}, "values": {"volume_Å3_per_atom": 12.6, "density_g_per_cm3": 7.74, "formation_energy_eV_per_atom": -0.514, "band_gap_eV": 0.0, "magnetic_order": "none"}, "measured": ["Measured at an unlisted temperature: a = 5.880 Å (Dopovidi Akademii Nauk Ukrains'koi RSR, page 1329, 1962; COD 1522461). The relaxed volume is 0.8% smaller."], "notes_on_the_results": {"notes": ["Relaxed Ni₂TiGa: space group Fm-3m, 4 atoms in the primitive cell, 12.60 Å³ per atom, 7.74 g/cm³", "Neighbours: Ni has 4 Ti at 2.54 Å, 4 Ga at 2.54 Å and 6 Ni at 2.93 Å. Ti has 8 Ni at 2.54 Å and 6 Ga at 2.93 Å. Ga has 8 Ni at 2.54 Å and 6 Ti at 2.93 Å.", "Formation energy: −0.514 eV per atom, from ferromagnetic fcc Ni (space group Fm-3m), hcp Ti (space group P6_3/mmc) and α-Ga (space group Cmce).", "Magnetism: no moments. No lower state came from starting with parallel or opposed spins.", "Band gap (r²SCAN-L): none, so it is a metal. The density of states at the Fermi level, averaged over about 0.1 eV, is 0.89 per eV per atom."]}, "run_times": {"this_calculation": ["VASP, r²SCAN-L single point, 14 runs (light settings): from 65 s (4 atoms, 8×8×8 k-mesh) to 7.3 min (8 atoms, 256 k-points, spin-polarised) on 4 vCPUs, summing to 47 min.", "VASP, r²SCAN-L single point (8 atoms, 256 k-points, spin-polarised, light settings): 4.0 min on 16 vCPUs (AMD EPYC).", "The learned potential PET-OMat, finite-difference Hessian to precondition DFT's relaxation, 2 runs (4 atoms): 7 to 8 s each on 4 vCPUs.", "VASP, r²SCAN-L relaxation (4 atoms, 7×7×7 k-mesh, 3 steps): 3.7 min on 4 vCPUs (AMD EPYC).", "VASP, r²SCAN-L relaxation (4 atoms, 13×13×13 k-mesh, 3 steps): 3.3 min on 16 vCPUs (Intel Xeon).", "VASP, r²SCAN-L single point with band energies (4 atoms, 1,024 k-points, bands at 96 k-points): 3.7 min on 4 vCPUs (AMD EPYC).", "Together these used 5.6 vCPU-hours."]}}